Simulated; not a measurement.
{"material": "amorphous Zn₀.₉Y₀.₁O₁.₀₅ on InAlAs₂", "family": "amorphous insulators on silicon, germanium and other cubic channels", "design": {"channel": "InAlAs2", "host": "Zn", "guest": "Y", "share": 0.1, "nitrogen": 0}, "what": "one periodic stack of amorphous Zn₀.₉Y₀.₁O₁.₀₅ and InAlAs₂(001), with two interfaces", "formula": "Al24In24Y10Zn85As40O112", "method": "A stack is periodic, with two abrupt interfaces on InAlAs₂(001), and has no native oxide, interlayer, hydrogen or fixed charge. Both of the channel's faces end in Al and In. The insulator has just enough extra anions to take the electrons of the faces' cut bonds. The channel is an unstrained, ordered cell of eight atoms, and not a random alloy. The insulator was melted and quenched between the faces by the learned potential PET-MAD, with every mass set to 25 u, under restraints that keep the channel whole, its back bonds free of anions, the anions apart and the film unpolarised. Then r²SCAN relaxed it for up to about eight steps at one k-point, with the channel's inner planes held, and lined up the two sides by the potentials at their atoms. The insulator's edges are medians over 6 cells of the glass alone, which PET-MAD quenched and r²SCAN relaxed. They are from PBE0 with 1/ε∞ of exact exchange, in one snapshot of PET-MAD's zero-point and 300 K vibrations. The channel's edges are HSE06's at r²SCAN's lattice, with the valence edge raised as spin–orbit coupling raises r²SCAN's. The code is our DFT code, but for the channel's lattice and spin–orbit shift and the glass's ε∞, which are VASP's.", "check_against_measurements": {"summary": "This method failed its check, against internal photoemission from one group on 12 channels and photoemission from seven groups on silicon. Between channels, a change in the insulator's conduction edge over the channel's valence edge was 0.68 eV off (root mean square), where 0.5 was allowed and predicting no change gives 0.70. A change of insulator was 0.69 eV off for electrons, against 0.64, and 0.87 for holes, against 0.92. Without silica, both were about twice as far off as predicting no change. Against internal photoemission, the conduction edges of insulators other than silica lay 0.5 eV too low on silicon, on average, and 0.5 eV too high on germanium. Barriers for holes were 0.7 eV too high on average, and Al₂O₃'s and HfO₂'s on silicon 0.9 to 2.3 eV too high. Nine of the alloy channels weren't compared, SiGe among them. The channel's gap, which the barrier for electrons subtracts, is unchecked, as are the density, the permittivity and the bonds.", "properties": {}}, "caveats": ["The potential feels no long-range field, and it sets where the ions near the interface end up, and so the interface's dipole. Melting eight pairs again in r²SCAN moved their mean barriers by up to 0.7 eV, and the standard errors leave that out.", "A stack has a gap if r²SCAN gives it over 0.3 eV at its one k-point. The others are averaged in, and the mean is unsound if they are the majority.", "By our own rule, a cell is partly crystallised if its cations' strongest Bragg peak is over half a perfect crystal's. Glassy ones have 0.15 to 0.4 of it, and some lie between.", "The hybrid's gaps of these glasses can miss those of real films by about 2 eV either way. Silica's is 9.9 eV against a measured 8.9 (Afanas'ev and Stesmans, 2000)."], "this_stack": {"electron_barrier_ev": -0.622, "hole_barrier_ev": 2.473, "r2scan_gap_at_one_k_point_ev": 0.855}, "mean_of_all_stacks": {"electron_barrier_ev": -0.605, "hole_barrier_ev": 2.457, "percent_with_a_gap": 90.0}, "partly_crystallised": false, "strongest_bragg_peak_of_the_cations": 0.109, "mean_atom_of_the_channel_faces": {"bonds_to_insulator_anions": 2.062, "bonds_to_insulator_cations": 0.375, "bonds_along_the_face": 0.0, "share_with_under_four_bonds": 0.0}, "largest_force_left_ev_angstrom": 0.1, "quench_ps": 15.0, "structure_from_learned_potential": {"lattice_angstrom": [[11.771, 0.0, 0.0], [0.0, 11.771, 0.0], [0.0, 0.0, 36.686]], "sites_fractional": [["Al", 0.9977, 0.9857, 0.4025], ["In", 0.2864, 0.2947, 0.3969], ["Al", 0.0311, 0.4987, 0.4136], ["In", 0.2352, 0.7255, 0.4095], ["Al", 0.5025, 0.0285, 0.4039], ["In", 0.7281, 0.2197, 0.4004], ["Al", 0.5339, 0.5013, 0.4116], ["In", 0.765, 0.782, 0.4014], ["As", 0.114, 0.384, 0.3624], ["As", 0.3839, 0.1327, 0.3599], ["As", 0.1191, 0.8638, 0.3641], ["As", 0.3962, 0.6289, 0.3667], ["As", 0.6186, 0.3747, 0.3607], ["As", 0.8986, 0.1296, 0.3625], ["As", 0.6122, 0.8893, 0.362], ["As", 0.8959, 0.6255, 0.3697], ["Al", 0.0039, 0.2554, 0.3214], ["In", 0.247, 0.9974, 0.3225], ["Al", 0.9997, 0.747, 0.3232], ["In", 0.258, 0.5124, 0.3232], ["Al", 0.5044, 0.2543, 0.3201], ["In", 0.757, 0.0056, 0.3217], ["Al", 0.4993, 0.7539, 0.3231], ["In", 0.7583, 0.5056, 0.324], ["As", 0.1142, 0.125, 0.2808], ["As", 0.3858, 0.375, 0.2808], ["As", 0.1142, 0.625, 0.2808], ["As", 0.3858, 0.875, 0.2808], ["As", 0.6142, 0.125, 0.2808], ["As", 0.8858, 0.375, 0.2808], ["As", 0.6142, 0.625, 0.2808], ["As", 0.8858, 0.875, 0.2808], ["Al", 0.0, 0.0, 0.2406], ["In", 0.25, 0.25, 0.2406], ["Al", 0.0, 0.5, 0.2406], ["In", 0.25, 0.75, 0.2406], ["Al", 0.5, 0.0, 0.2406], ["In", 0.75, 0.25, 0.2406], ["Al", 0.5, 0.5, 0.2406], ["In", 0.75, 0.75, 0.2406], ["As", 0.1142, 0.375, 0.2005], ["As", 0.3858, 0.125, 0.2005], ["As", 0.1142, 0.875, 0.2005], ["As", 0.3858, 0.625, 0.2005], ["As", 0.6142, 0.375, 0.2005], ["As", 0.8858, 0.125, 0.2005], ["As", 0.6142, 0.875, 0.2005], ["As", 0.8858, 0.625, 0.2005], ["Al", 0.0, 0.25, 0.1604], ["In", 0.25, 0.0, 0.1604], ["Al", 0.0, 0.75, 0.1604], ["In", 0.25, 0.5, 0.1604], ["Al", 0.5, 0.25, 0.1604], ["In", 0.75, 0.0, 0.1604], ["Al", 0.5, 0.75, 0.1604], ["In", 0.75, 0.5, 0.1604], ["As", 0.1142, 0.125, 0.1203], ["As", 0.3858, 0.375, 0.1203], ["As", 0.1142, 0.625, 0.1203], ["As", 0.3858, 0.875, 0.1203], ["As", 0.6142, 0.125, 0.1203], ["As", 0.8858, 0.375, 0.1203], ["As", 0.6142, 0.625, 0.1203], ["As", 0.8858, 0.875, 0.1203], ["Al", 0.0035, 0.993, 0.0806], ["In", 0.2521, 0.2494, 0.078], ["Al", 0.0032, 0.4939, 0.0793], ["In", 0.254, 0.7476, 0.0767], ["Al", 0.4982, 0.9983, 0.0801], ["In", 0.7497, 0.2533, 0.078], ["Al", 0.5013, 0.4979, 0.0781], ["In", 0.7554, 0.7468, 0.0794], ["As", 0.1131, 0.3699, 0.0359], ["As", 0.3836, 0.1159, 0.0373], ["As", 0.1072, 0.8682, 0.0377], ["As", 0.3918, 0.6168, 0.0339], ["As", 0.6152, 0.3798, 0.0349], ["As", 0.8894, 0.1167, 0.0421], ["As", 0.6123, 0.8706, 0.0417], ["As", 0.8896, 0.6158, 0.0392], ["Al", 0.0085, 0.222, 0.9986], ["In", 0.2202, 0.014, 0.9978], ["Al", 0.0225, 0.7131, 0.997], ["In", 0.2383, 0.5042, 0.9936], ["Al", 0.5265, 0.2184, 1.0], ["In", 0.7428, 0.0036, 0.0036], ["Al", 0.5291, 0.7343, 0.997], ["In", 0.7374, 0.5298, 0.9944], ["O", 0.6354, 0.029, 0.5226], ["O", 0.935, 0.0263, 0.9046], ["O", 0.5006, 0.0845, 0.5954], ["Zn", 0.6741, 0.5574, 0.471], ["O", 0.3227, 0.551, 0.5], ["Zn", 0.1836, 0.9444, 0.9014], ["Zn", 0.0694, 0.5253, 0.8427], ["O", 0.7091, 0.8394, 0.4565], ["O", 0.802, 0.6215, 0.8152], ["Zn", 0.0868, 0.3475, 0.5258], ["O", 0.5175, 0.572, 0.6184], ["O", 0.3564, 0.954, 0.5355], ["Zn", 0.2388, 0.9726, 0.7196], ["O", 0.5861, 0.6382, 0.7687], ["O", 0.3752, 0.6663, 0.8354], ["O", 0.0642, 0.7823, 0.6682], ["O", 0.8912, 0.1226, 0.5594], ["Zn", 0.975, 0.0239, 0.8529], ["O", 0.0699, 0.8211, 0.8946], ["O", 0.1558, 0.5668, 0.4308], ["Zn", 0.0259, 0.1512, 0.9283], ["O", 0.409, 0.4139, 0.4234], ["Zn", 0.4443, 0.909, 0.6874], ["Zn", 0.3416, 0.2319, 0.4937], ["O", 0.2814, 0.6855, 0.9134], ["O", 0.6915, 0.4035, 0.7267], ["Zn", 0.9545, 0.5682, 0.4861], ["O", 0.0756, 0.6632, 0.8145], ["O", 0.768, 0.6025, 0.5968], ["O", 0.032, 0.1139, 0.641], ["O", 0.5842, 0.6348, 0.4295], ["O", 0.0431, 0.413, 0.7984], ["Y", 0.5058, 0.8243, 0.767], ["Zn", 0.4538, 0.2388, 0.5946], ["Zn", 0.5994, 0.1655, 0.9325], ["O", 0.5083, 0.2538, 0.496], ["O", 0.7849, 0.1635, 0.4539], ["O", 0.2784, 0.6439, 0.6406], ["Zn", 0.8767, 0.3042, 0.4722], ["Zn", 0.7246, 0.6306, 0.5465], ["O", 0.5898, 0.3091, 0.6469], ["Zn", 0.7348, 0.231, 0.628], ["Zn", 0.8917, 0.6101, 0.9216], ["Zn", 0.273, 0.4654, 0.457], ["O", 0.7588, 0.3204, 0.8067], ["O", 0.4399, 0.5279, 0.7058], ["Zn", 0.9215, 0.316, 0.8069], ["Zn", 0.6216, 0.8681, 0.5024], ["Zn", 0.5974, 0.4323, 0.6049], ["O", 0.183, 0.8697, 0.8084], ["O", 0.4834, 0.3717, 0.5669], ["Zn", 0.481, 0.1928, 0.6649], ["Zn", 0.4924, 0.0281, 0.5471], ["Zn", 0.2121, 0.7965, 0.6447], ["Zn", 0.9898, 0.8817, 0.7053], ["O", 0.1792, 0.1489, 0.581], ["O", 0.2609, 0.4418, 0.9386], ["Zn", 0.9309, 0.6545, 0.782], ["Y", 0.2197, 0.0627, 0.6331], ["Zn", 0.2926, 0.5557, 0.7359], ["O", 0.0649, 0.2859, 0.721], ["Zn", 0.564, 0.4077, 0.6922], ["Zn", 0.0488, 0.8819, 0.7763], ["Zn", 0.8049, 0.5387, 0.7025], ["O", 0.7466, 0.3095, 0.5109], ["O", 0.4451, 0.9274, 0.4324], ["O", 0.3483, 0.9246, 0.8788], ["O", 0.0091, 0.7359, 0.4788], ["Y", 0.251, 0.3267, 0.6993], ["O", 0.3476, 0.6807, 0.7637], ["O", 0.4446, 0.2857, 0.7094], ["O", 0.9333, 0.9088, 0.8169], ["Zn", 0.7747, 0.2023, 0.8512], ["O", 0.927, 0.253, 0.9606], ["O", 0.1465, 0.525, 0.7128], ["Zn", 0.6629, 0.1685, 0.4938], ["Zn", 0.4511, 0.3363, 0.7628], ["O", 0.7383, 0.2198, 0.9037], ["O", 0.0374, 0.5501, 0.897], ["O", 0.215, 0.444, 0.8494], ["O", 0.8045, 0.487, 0.9432], ["Zn", 0.6005, 0.9956, 0.6272], ["Zn", 0.7841, 0.952, 0.8013], ["O", 0.4379, 0.1534, 0.8496], ["O", 0.8585, 0.3134, 0.6607], ["O", 0.5925, 0.5488, 0.5202], ["Zn", 0.2209, 0.3108, 0.5976], ["O", 0.2563, 0.1454, 0.713], ["Zn", 0.5919, 0.3815, 0.5232], ["O", 0.6663, 0.5852, 0.6788], ["O", 0.9178, 0.586, 0.6675], ["O", 0.2435, 0.935, 0.949], ["O", 0.391, 0.9625, 0.7412], ["Zn", 0.1377, 0.1596, 0.4626], ["O", 0.9858, 0.3424, 0.5744], ["O", 0.1625, 0.7326, 0.5467], ["O", 0.4849, 0.8124, 0.9593], ["O", 0.6847, 0.8003, 0.5474], ["O", 0.1426, 0.3608, 0.6468], ["Y", 0.2854, 0.0194, 0.8248], ["Zn", 0.5298, 0.7854, 0.439], ["O", 0.4528, 0.4056, 0.8856], ["O", 0.4743, 0.2462, 0.9557], ["O", 0.8544, 0.9355, 0.684], ["Zn", 0.2942, 0.8249, 0.5615], ["Zn", 0.8357, 0.2851, 0.5541], ["Zn", 0.158, 0.5245, 0.6373], ["O", 0.5147, 0.4241, 0.8036], ["O", 0.0911, 0.9659, 0.525], ["Zn", 0.0905, 0.8857, 0.4759], ["O", 0.2348, 0.7989, 0.4628], ["O", 0.9924, 0.7575, 0.744], ["Zn", 0.8024, 0.9952, 0.4562], ["O", 0.1076, 0.1342, 0.9768], ["Zn", 0.3413, 0.8123, 0.9374], ["Y", 0.6971, 0.9722, 0.7105], ["Y", 0.7092, 0.4922, 0.782], ["O", 0.2021, 0.899, 0.6016], ["O", 0.8578, 0.9473, 0.5053], ["O", 0.249, 0.4788, 0.5852], ["O", 0.7523, 0.0669, 0.6192], ["O", 0.2928, 0.3947, 0.7585], ["Zn", 0.0582, 0.7982, 0.8444], ["Zn", 0.1194, 0.6833, 0.9247], ["Zn", 0.7759, 0.279, 0.7044], ["Zn", 0.4686, 0.031, 0.8854], ["Zn", 0.1246, 0.1568, 0.7504], ["O", 0.0896, 0.2634, 0.8966], ["O", 0.2912, 0.9235, 0.6708], ["O", 0.6425, 0.1385, 0.9846], ["Zn", 0.5223, 0.2956, 0.4449], ["Zn", 0.9217, 0.8589, 0.922], ["O", 0.9284, 0.8709, 0.5984], ["O", 0.7797, 0.9322, 0.9525], ["O", 0.6288, 0.4231, 0.4427], ["O", 0.5168, 0.182, 0.7744], ["O", 0.5726, 0.1468, 0.4226], ["Zn", 0.8535, 0.7852, 0.4869], ["Y", 0.3347, 0.5474, 0.8801], ["O", 0.9547, 0.7355, 0.9558], ["O", 0.2348, 0.2975, 0.452], ["Zn", 0.42, 0.5893, 0.66], ["Y", 0.8886, 0.4686, 0.617], ["Zn", 0.7344, 0.7024, 0.853], ["Zn", 0.1726, 0.6699, 0.4955], ["Zn", 0.689, 0.1986, 0.7751], ["O", 0.0655, 0.0236, 0.4429], ["Zn", 0.2393, 0.7147, 0.8018], ["O", 0.4803, 0.7936, 0.4903], ["O", 0.0789, 0.5125, 0.5155], ["O", 0.1418, 0.0443, 0.862], ["Y", 0.788, 0.9621, 0.5632], ["O", 0.7052, 0.0869, 0.8201], ["Zn", 0.3414, 0.4365, 0.5394], ["Zn", 0.4469, 0.8064, 0.8548], ["Zn", 0.4203, 0.1248, 0.7345], ["Zn", 0.0161, 0.1805, 0.5893], ["Zn", 0.9021, 0.0003, 0.6384], ["Zn", 0.0681, 0.8635, 0.5672], ["Zn", 0.3524, 0.9198, 0.479], ["O", 0.0132, 0.2269, 0.4942], ["Zn", 0.2071, 0.3592, 0.8024], ["O", 0.8762, 0.9155, 0.4159], ["O", 0.0858, 0.9912, 0.7374], ["O", 0.8836, 0.5218, 0.7494], ["Zn", 0.1171, 0.5784, 0.562], ["Zn", 0.1053, 0.2064, 0.849], ["O", 0.4586, 0.9267, 0.815], ["O", 0.1873, 0.1859, 0.8007], ["O", 0.2732, 0.0847, 0.4846], ["Zn", 0.8178, 0.332, 0.9336], ["O", 0.9423, 0.4439, 0.4478], ["Zn", 0.4554, 0.6469, 0.5117], ["O", 0.6773, 0.9101, 0.7661], ["Zn", 0.3667, 0.592, 0.593], ["Zn", 0.5701, 0.6473, 0.7155], ["O", 0.5943, 0.7632, 0.8718], ["O", 0.6468, 0.6713, 0.976], ["Zn", 0.4735, 0.3144, 0.8438], ["Zn", 0.0146, 0.2597, 0.6691], ["Zn", 0.9589, 0.7266, 0.6289], ["Zn", 0.6665, 0.6708, 0.6338], ["O", 0.8024, 0.6249, 0.4978], ["O", 0.4174, 0.7134, 0.5625], ["Zn", 0.0306, 0.438, 0.7437], ["Zn", 0.4529, 0.58, 0.7962], ["Zn", 0.122, 0.4117, 0.9092], ["Zn", 0.5536, 0.7772, 0.5795], ["Y", 0.6499, 0.8126, 0.9273], ["O", 0.6107, 0.8301, 0.6243], ["O", 0.7437, 0.1445, 0.7293], ["O", 0.9367, 0.181, 0.8363], ["O", 0.607, 0.0127, 0.9092], ["O", 0.1362, 0.6376, 0.9788], ["O", 0.7428, 0.3576, 0.5928], ["O", 0.3383, 0.2217, 0.6354], ["Zn", 0.5419, 0.0695, 0.8144], ["Zn", 0.7783, 0.0558, 0.9162], ["O", 0.8101, 0.7387, 0.8989], ["Zn", 0.2242, 0.0644, 0.5363], ["O", 0.5451, 0.0437, 0.677], ["Zn", 0.0377, 0.6488, 0.7017], ["Zn", 0.9699, 0.0757, 0.5138], ["O", 0.557, 0.8136, 0.7081], ["O", 0.0354, 0.5908, 0.6069], ["Zn", 0.3898, 0.3482, 0.9295], ["O", 0.2496, 0.3042, 0.5323]]}, "structure_after_r2scan": {"lattice_angstrom": [[11.771, 0.0, 0.0], [0.0, 11.771, 0.0], [0.0, 0.0, 36.686]], "sites_fractional": [["Al", 0.9926, 0.9842, 0.4019], ["In", 0.2822, 0.2925, 0.3965], ["Al", 0.0252, 0.498, 0.413], ["In", 0.2295, 0.7241, 0.4092], ["Al", 0.4989, 0.0266, 0.4035], ["In", 0.7251, 0.218, 0.3999], ["Al", 0.5283, 0.5012, 0.4112], ["In", 0.7596, 0.7789, 0.4012], ["As", 0.1109, 0.382, 0.3624], ["As", 0.3806, 0.1322, 0.3598], ["As", 0.1165, 0.8627, 0.3641], ["As", 0.3931, 0.6288, 0.3674], ["As", 0.6172, 0.3739, 0.3609], ["As", 0.896, 0.1305, 0.3626], ["As", 0.6096, 0.888, 0.3618], ["As", 0.8929, 0.6251, 0.3696], ["Al", 0.0028, 0.2541, 0.321], ["In", 0.2454, 0.9953, 0.3223], ["Al", 0.9979, 0.7461, 0.323], ["In", 0.2561, 0.5102, 0.3234], ["Al", 0.5028, 0.253, 0.3202], ["In", 0.7557, 0.0047, 0.3217], ["Al", 0.4972, 0.7525, 0.3231], ["In", 0.757, 0.5041, 0.3238], ["As", 0.1142, 0.125, 0.2808], ["As", 0.3858, 0.375, 0.2808], ["As", 0.1142, 0.625, 0.2808], ["As", 0.3858, 0.875, 0.2808], ["As", 0.6142, 0.125, 0.2808], ["As", 0.8858, 0.375, 0.2808], ["As", 0.6142, 0.625, 0.2808], ["As", 0.8858, 0.875, 0.2808], ["Al", 0.0, 0.0, 0.2406], ["In", 0.25, 0.25, 0.2406], ["Al", 0.0, 0.5, 0.2406], ["In", 0.25, 0.75, 0.2406], ["Al", 0.5, 0.0, 0.2406], ["In", 0.75, 0.25, 0.2406], ["Al", 0.5, 0.5, 0.2406], ["In", 0.75, 0.75, 0.2406], ["As", 0.1142, 0.375, 0.2005], ["As", 0.3858, 0.125, 0.2005], ["As", 0.1142, 0.875, 0.2005], ["As", 0.3858, 0.625, 0.2005], ["As", 0.6142, 0.375, 0.2005], ["As", 0.8858, 0.125, 0.2005], ["As", 0.6142, 0.875, 0.2005], ["As", 0.8858, 0.625, 0.2005], ["Al", 0.0, 0.25, 0.1604], ["In", 0.25, 0.0, 0.1604], ["Al", 0.0, 0.75, 0.1604], ["In", 0.25, 0.5, 0.1604], ["Al", 0.5, 0.25, 0.1604], ["In", 0.75, 0.0, 0.1604], ["Al", 0.5, 0.75, 0.1604], ["In", 0.75, 0.5, 0.1604], ["As", 0.1142, 0.125, 0.1203], ["As", 0.3858, 0.375, 0.1203], ["As", 0.1142, 0.625, 0.1203], ["As", 0.3858, 0.875, 0.1203], ["As", 0.6142, 0.125, 0.1203], ["As", 0.8858, 0.375, 0.1203], ["As", 0.6142, 0.625, 0.1203], ["As", 0.8858, 0.875, 0.1203], ["Al", 0.0021, 0.9945, 0.0804], ["In", 0.2508, 0.2507, 0.0781], ["Al", 0.0021, 0.4949, 0.079], ["In", 0.2525, 0.7487, 0.0771], ["Al", 0.4965, 0.9997, 0.0798], ["In", 0.7482, 0.2548, 0.0785], ["Al", 0.4998, 0.4993, 0.0779], ["In", 0.7542, 0.7479, 0.0798], ["As", 0.1122, 0.3716, 0.0355], ["As", 0.3822, 0.118, 0.037], ["As", 0.106, 0.8689, 0.0377], ["As", 0.3897, 0.62, 0.0339], ["As", 0.6153, 0.3815, 0.0349], ["As", 0.8878, 0.1197, 0.0421], ["As", 0.6114, 0.8714, 0.0416], ["As", 0.8881, 0.6183, 0.0391], ["Al", 0.0061, 0.2248, 0.9984], ["In", 0.2183, 0.0167, 0.998], ["Al", 0.0204, 0.7162, 0.997], ["In", 0.2363, 0.5088, 0.9934], ["Al", 0.5258, 0.2217, 0.0001], ["In", 0.7413, 0.0059, 0.0038], ["Al", 0.526, 0.7379, 0.9968], ["In", 0.7352, 0.533, 0.9944], ["O", 0.6299, 0.026, 0.5206], ["O", 0.9309, 0.0281, 0.9046], ["O", 0.5031, 0.081, 0.5923], ["Zn", 0.6675, 0.5567, 0.4708], ["O", 0.3159, 0.5475, 0.4995], ["Zn", 0.1765, 0.9477, 0.9019], ["Zn", 0.0638, 0.5264, 0.843], ["O", 0.7059, 0.8376, 0.4563], ["O", 0.794, 0.6217, 0.8152], ["Zn", 0.0805, 0.3442, 0.5258], ["O", 0.5079, 0.5665, 0.6181], ["O", 0.3482, 0.9508, 0.5353], ["Zn", 0.2291, 0.9737, 0.7195], ["O", 0.5773, 0.6393, 0.7688], ["O", 0.3688, 0.6665, 0.8355], ["O", 0.0542, 0.7794, 0.6684], ["O", 0.8821, 0.1215, 0.5589], ["Zn", 0.9687, 0.0254, 0.8527], ["O", 0.0654, 0.8217, 0.8947], ["O", 0.1502, 0.5654, 0.4307], ["Zn", 0.0234, 0.1521, 0.9285], ["O", 0.403, 0.4122, 0.4227], ["Zn", 0.4337, 0.91, 0.6871], ["Zn", 0.3353, 0.2296, 0.4931], ["O", 0.2801, 0.6889, 0.9128], ["O", 0.682, 0.4036, 0.7269], ["Zn", 0.9471, 0.5649, 0.4855], ["O", 0.0674, 0.6642, 0.8147], ["O", 0.7604, 0.6015, 0.5968], ["O", 0.0217, 0.1115, 0.6411], ["O", 0.5809, 0.6344, 0.429], ["O", 0.0352, 0.4141, 0.7984], ["Y", 0.4957, 0.8254, 0.767], ["Zn", 0.4465, 0.2307, 0.5907], ["Zn", 0.5955, 0.1665, 0.9326], ["O", 0.5014, 0.2524, 0.4948], ["O", 0.7813, 0.1612, 0.4537], ["O", 0.2703, 0.6414, 0.6402], ["Zn", 0.8715, 0.3018, 0.4715], ["Zn", 0.7171, 0.6291, 0.5463], ["O", 0.5859, 0.3094, 0.648], ["Zn", 0.7278, 0.2279, 0.6275], ["Zn", 0.8876, 0.6136, 0.922], ["Zn", 0.2667, 0.4632, 0.456], ["O", 0.7523, 0.3215, 0.8063], ["O", 0.4301, 0.5288, 0.7057], ["Zn", 0.9148, 0.3156, 0.8064], ["Zn", 0.6166, 0.8636, 0.5013], ["Zn", 0.5873, 0.4261, 0.6045], ["O", 0.1757, 0.8697, 0.8089], ["O", 0.4769, 0.3679, 0.5656], ["Zn", 0.4715, 0.1955, 0.6634], ["Zn", 0.4863, 0.0229, 0.5445], ["Zn", 0.2024, 0.7937, 0.6447], ["Zn", 0.9792, 0.8792, 0.7055], ["O", 0.1676, 0.1446, 0.5804], ["O", 0.2574, 0.446, 0.938], ["Zn", 0.923, 0.6539, 0.7822], ["Y", 0.2086, 0.0603, 0.6324], ["Zn", 0.2834, 0.5578, 0.7361], ["O", 0.0535, 0.285, 0.7217], ["Zn", 0.554, 0.4086, 0.6926], ["Zn", 0.0429, 0.8801, 0.7765], ["Zn", 0.7951, 0.5388, 0.7022], ["O", 0.7394, 0.3089, 0.5101], ["O", 0.4397, 0.9264, 0.4321], ["O", 0.3441, 0.9259, 0.8795], ["O", 0.0017, 0.733, 0.4778], ["Y", 0.2388, 0.3294, 0.7011], ["O", 0.3383, 0.6818, 0.7639], ["O", 0.4323, 0.2862, 0.7083], ["O", 0.9255, 0.9098, 0.8168], ["Zn", 0.7671, 0.2039, 0.8511], ["O", 0.9243, 0.2548, 0.9603], ["O", 0.1372, 0.523, 0.7137], ["Zn", 0.6569, 0.1666, 0.4925], ["Zn", 0.4436, 0.3354, 0.7625], ["O", 0.7348, 0.2217, 0.9035], ["O", 0.033, 0.5517, 0.897], ["O", 0.2095, 0.4454, 0.8491], ["O", 0.8001, 0.4896, 0.9429], ["Zn", 0.5923, 0.9922, 0.6271], ["Zn", 0.7761, 0.953, 0.8012], ["O", 0.4309, 0.1537, 0.8484], ["O", 0.8513, 0.3124, 0.6602], ["O", 0.5846, 0.548, 0.5199], ["Zn", 0.2147, 0.3058, 0.5965], ["O", 0.2459, 0.1466, 0.7133], ["Zn", 0.5847, 0.3806, 0.5215], ["O", 0.6568, 0.5865, 0.6789], ["O", 0.909, 0.5831, 0.6672], ["O", 0.2379, 0.9374, 0.949], ["O", 0.3817, 0.9642, 0.741], ["Zn", 0.1314, 0.1578, 0.462], ["O", 0.9777, 0.34, 0.5744], ["O", 0.1525, 0.73, 0.5461], ["O", 0.4823, 0.8157, 0.9589], ["O", 0.676, 0.7992, 0.5474], ["O", 0.1385, 0.3562, 0.647], ["Y", 0.2781, 0.0201, 0.8251], ["Zn", 0.5217, 0.7832, 0.4379], ["O", 0.4477, 0.4051, 0.8857], ["O", 0.4725, 0.2494, 0.9559], ["O", 0.8441, 0.9329, 0.6841], ["Zn", 0.2843, 0.822, 0.5609], ["Zn", 0.8273, 0.284, 0.5533], ["Zn", 0.1521, 0.5191, 0.6352], ["O", 0.5064, 0.4242, 0.8032], ["O", 0.0831, 0.9628, 0.5248], ["Zn", 0.0832, 0.8837, 0.4756], ["O", 0.2282, 0.7965, 0.4629], ["O", 0.9846, 0.7563, 0.7442], ["Zn", 0.7986, 0.9927, 0.4555], ["O", 0.1045, 0.1356, 0.9769], ["Zn", 0.3402, 0.8196, 0.9355], ["Y", 0.6875, 0.974, 0.7103], ["Y", 0.7002, 0.4932, 0.7824], ["O", 0.193, 0.896, 0.6014], ["O", 0.8522, 0.9452, 0.5051], ["O", 0.2418, 0.4756, 0.5846], ["O", 0.7447, 0.0638, 0.6192], ["O", 0.286, 0.3962, 0.7588], ["Zn", 0.0491, 0.7987, 0.8447], ["Zn", 0.1183, 0.6852, 0.9246], ["Zn", 0.7655, 0.2804, 0.7035], ["Zn", 0.4657, 0.0328, 0.8843], ["Zn", 0.1137, 0.155, 0.7508], ["O", 0.0893, 0.2638, 0.8969], ["O", 0.2801, 0.9217, 0.6708], ["O", 0.641, 0.1409, 0.9845], ["Zn", 0.517, 0.2938, 0.4435], ["Zn", 0.9179, 0.8616, 0.9225], ["O", 0.9191, 0.8681, 0.5983], ["O", 0.776, 0.9347, 0.9522], ["O", 0.621, 0.423, 0.4428], ["O", 0.5105, 0.1821, 0.7728], ["O", 0.57, 0.1448, 0.4221], ["Zn", 0.8473, 0.7831, 0.4864], ["Y", 0.3299, 0.5472, 0.8807], ["O", 0.9489, 0.7381, 0.9563], ["O", 0.23, 0.2947, 0.4518], ["Zn", 0.4134, 0.5922, 0.66], ["Y", 0.8799, 0.4663, 0.6164], ["Zn", 0.729, 0.7046, 0.8533], ["Zn", 0.1638, 0.6677, 0.4947], ["Zn", 0.683, 0.2001, 0.7747], ["O", 0.0582, 0.0214, 0.4429], ["Zn", 0.2323, 0.7146, 0.8029], ["O", 0.4742, 0.791, 0.4895], ["O", 0.071, 0.5088, 0.5152], ["O", 0.1356, 0.0452, 0.862], ["Y", 0.7795, 0.9613, 0.5621], ["O", 0.698, 0.0892, 0.8196], ["Zn", 0.3345, 0.4338, 0.5385], ["Zn", 0.4411, 0.8067, 0.8552], ["Zn", 0.4116, 0.1258, 0.7333], ["Zn", 0.0055, 0.1781, 0.5895], ["Zn", 0.8927, 0.9967, 0.6383], ["Zn", 0.0591, 0.8618, 0.5671], ["Zn", 0.3453, 0.9181, 0.4782], ["O", 0.0073, 0.225, 0.4942], ["Zn", 0.1999, 0.3606, 0.8025], ["O", 0.871, 0.9133, 0.415], ["O", 0.076, 0.9896, 0.7375], ["O", 0.8738, 0.5229, 0.7492], ["Zn", 0.1078, 0.5761, 0.5614], ["Zn", 0.1, 0.2078, 0.8492], ["O", 0.451, 0.9275, 0.815], ["O", 0.1801, 0.1865, 0.8006], ["O", 0.2661, 0.0825, 0.4846], ["Zn", 0.8147, 0.3345, 0.9336], ["O", 0.9372, 0.441, 0.4472], ["Zn", 0.4474, 0.6451, 0.5109], ["O", 0.6671, 0.913, 0.7661], ["Zn", 0.3588, 0.5894, 0.5925], ["Zn", 0.5617, 0.6489, 0.7158], ["O", 0.5885, 0.7637, 0.8724], ["O", 0.6422, 0.6726, 0.9754], ["Zn", 0.465, 0.3151, 0.8437], ["Zn", 0.0062, 0.2574, 0.6695], ["Zn", 0.9503, 0.7236, 0.6287], ["Zn", 0.6556, 0.6681, 0.633], ["O", 0.7961, 0.6228, 0.498], ["O", 0.4078, 0.7106, 0.562], ["Zn", 0.0192, 0.4379, 0.7438], ["Zn", 0.4444, 0.5801, 0.7961], ["Zn", 0.1171, 0.4132, 0.9094], ["Zn", 0.5436, 0.7765, 0.5785], ["Y", 0.6472, 0.8141, 0.9276], ["O", 0.5962, 0.826, 0.6242], ["O", 0.7385, 0.1452, 0.729], ["O", 0.9306, 0.183, 0.8364], ["O", 0.6032, 0.0156, 0.9087], ["O", 0.133, 0.6404, 0.9782], ["O", 0.7348, 0.3548, 0.5925], ["O", 0.3342, 0.2123, 0.6312], ["Zn", 0.5349, 0.0701, 0.8129], ["Zn", 0.7746, 0.0589, 0.9165], ["O", 0.8071, 0.7422, 0.8985], ["Zn", 0.216, 0.061, 0.536], ["O", 0.535, 0.0446, 0.6762], ["Zn", 0.0288, 0.6461, 0.7015], ["Zn", 0.9634, 0.0743, 0.5136], ["O", 0.546, 0.8145, 0.7083], ["O", 0.0271, 0.5876, 0.6065], ["Zn", 0.3836, 0.3481, 0.9299], ["O", 0.2439, 0.3002, 0.533]]}, "definitions": "The barrier for holes is the channel's valence edge less the insulator's, and that for electrons is the insulator's conduction edge less the channel's. By our own rule, the glass's valence edge passes over one filled level for every 20 anions, which in oxides usually puts it 0.2 to 0.7 eV under the highest, and with nitrogen can put it further. Its conduction edge passes over up to as many empty levels that are spread over fewer than ten atoms.", "run_times": ["r²SCAN and HSE06 on the channel's crystal in our DFT code (8 atoms): 322 s on 16 vCPUs (Intel Xeon).", "melt, quench and vibrations of the glass with PET-MAD, 6 runs (131 atoms): 2,338 to 2,551 s each on 4 vCPUs (AMD EPYC).", "r²SCAN relaxation of the glass in our DFT code, 6 runs (131 atoms): 335 to 768 s each on 16 vCPUs (Intel Xeon).", "levels of the glass in our DFT code, once with HSE06 and twice with dielectric-dependent PBE0, 6 runs (131 atoms): 613 to 1,417 s each on 16 vCPUs (AMD EPYC, Intel Xeon).", "melt and quench of the insulator on the channel with PET-MAD, 10 runs (295 atoms): 610 to 1,778 s each on 16 vCPUs (AMD EPYC, Intel Xeon).", "r²SCAN relaxation of the stack in our DFT code, 10 runs (295 atoms): 332 to 806 s each on 16 vCPUs (AMD EPYC, Intel Xeon)."]}